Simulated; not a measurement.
{"material": "amorphous Dy₀.₇Ge₀.₃O₁.₆₅ on 4H-SiC", "family": "amorphous insulators on GaN and silicon carbide", "design": {"channel": "4H-SiC", "host": "Dy", "guest": "Ge", "share": 0.3, "nitrogen": 0}, "what": "one periodic stack of amorphous Dy₀.₇Ge₀.₃O₁.₆₅ and 4H-SiC(0001), with two interfaces", "formula": "Dy26C120Ge11H24O73Si120", "method": "Quenched from the melt with the learned potential PET-MAD, and partly relaxed in r²SCAN (our DFT code) with the channel's inner planes held. The barriers use this stack's line-up, HSE06 edges for the channel, and dielectric-dependent PBE0 edges for the vibrating glass. The channel is two mirrored halves, whose backs are capped with hydrogen and face each other across a gap.", "check_against_measurements": {"summary": "Barriers for holes were compared with 18 photoemission values from three groups, mostly of simple oxides on GaN. A change of insulator within one group's values was 0.63 eV off, against 1.03 eV for predicting no change, but among the metal oxides alone it was hardly better than predicting no change. Barriers for electrons failed the same check (1.6 eV off, no better than no change), and oxynitrides, the interface's own dipole and the other properties are unchecked.", "properties": {"barrier for holes": {"bar": "missed, with an error in a change of 0.63 eV, where 0.5 was allowed and predicting no change gives 1.03", "least_change_taken_as_resolved": "0.65 eV"}}, "failed": {"barrier for electrons": "an error in a change of 1.63 eV, against a bar of 0.50 and 1.60 for predicting no change"}}, "known_limit": "Against 12 measured cases on GaN and SiC, ten of this method's conduction edges were within about 0.8 eV, as often high as low. MgO's was about 3 eV too low, and that of an oxide of Al and Ti 1.5 eV too high. So a change in the barrier for electrons between insulators was no better than predicting none. Where our DFT code holds a lanthanide's 4f shell in the core, it uses pslibrary's PAW files with an added f projector. That projector was set by agreement with VASP, so a repeat in VASP isn't wholly independent.", "caveats": ["The learned potential treated Dy as Y. DFT has Dy with its 4f shell in the core, so the edges leave out any 4f levels.", "By our own rule, a cell is partly crystallised if its cations' strongest Bragg peak is over half a perfect crystal's. Glassy ones have 0.15 to 0.4 of it, and some lie between.", "The hybrid's gaps of these glasses can miss those of real films by about 2 eV either way. Silica's is 9.9 eV against a measured 8.9 (Afanas'ev and Stesmans, 2000), and MgO's barriers on GaN are 2.3 eV for holes and 0.1 for electrons, against a measured 1.2 and 2.8 (Supardan and colleagues, 2019)."], "quench_ps": 13.8, "partly_crystallised": false, "strongest_bragg_peak_of_the_cations": 0.209, "barriers_ev": {"electrons": -0.07, "holes": 2.651}, "r2scan_gap_at_one_k_point_ev": 2.26, "largest_force_left_ev_angstrom": 0.095, "structure_from_learned_potential": {"lattice_angstrom": [[9.228, 5.328, 0.0], [-9.228, 5.328, 0.0], [0.0, 0.0, 45.812]], "sites_fractional": [["Si", 0.0007, 0.5036, 0.5991], ["Si", 0.166, 0.8368, 0.5983], ["Si", 0.0012, 0.0037, 0.5982], ["Si", 0.1741, 0.3356, 0.5976], ["Si", 0.3343, 0.6681, 0.5989], ["Si", 0.3331, 0.1682, 0.5985], ["Si", 0.5019, 0.506, 0.5979], ["Si", 0.6715, 0.8406, 0.5971], ["Si", 0.501, 0.0015, 0.5992], ["Si", 0.6635, 0.3365, 0.5998], ["Si", 0.83, 0.6689, 0.5983], ["Si", 0.8373, 0.1712, 0.5989], ["C", 0.1668, 0.6692, 0.5851], ["C", 0.3351, 0.0023, 0.5851], ["C", 0.1684, 0.1671, 0.5839], ["C", 0.336, 0.504, 0.584], ["C", 0.5011, 0.8363, 0.5848], ["C", 0.4994, 0.3361, 0.585], ["C", 0.6672, 0.6709, 0.5838], ["C", 0.837, 0.0068, 0.584], ["C", 0.6682, 0.1704, 0.5861], ["C", 0.8322, 0.5011, 0.5856], ["C", 0.9986, 0.8348, 0.5847], ["C", 0.0035, 0.3374, 0.5855], ["Si", 0.1665, 0.6669, 0.5436], ["Si", 0.3336, 0.0003, 0.5436], ["Si", 0.167, 0.1665, 0.5431], ["Si", 0.3339, 0.5009, 0.5432], ["Si", 0.4998, 0.8338, 0.5435], ["Si", 0.4998, 0.3337, 0.5435], ["Si", 0.6666, 0.6673, 0.543], ["Si", 0.8342, 0.0015, 0.5431], ["Si", 0.6669, 0.1673, 0.5439], ["Si", 0.833, 0.4999, 0.5438], ["Si", 0.9996, 0.8335, 0.5434], ["Si", 0.0005, 0.334, 0.5437], ["C", 0.1667, 0.5, 0.5296], ["C", 0.3333, 0.8333, 0.5296], ["C", 0.1667, 1.0, 0.5296], ["C", 0.3333, 0.3333, 0.5296], ["C", 0.5, 0.6667, 0.5296], ["C", 0.5, 0.1667, 0.5296], ["C", 0.6667, 0.5, 0.5296], ["C", 0.8333, 0.8333, 0.5296], ["C", 0.6667, 1.0, 0.5296], ["C", 0.8333, 0.3333, 0.5296], ["C", 0.0, 0.6667, 0.5296], ["C", 0.0, 0.1667, 0.5296], ["Si", 0.1667, 0.5, 0.4883], ["Si", 0.3333, 0.8333, 0.4883], ["Si", 0.1667, 1.0, 0.4883], ["Si", 0.3333, 0.3333, 0.4883], ["Si", 0.5, 0.6667, 0.4883], ["Si", 0.5, 0.1667, 0.4883], ["Si", 0.6667, 0.5, 0.4883], ["Si", 0.8333, 0.8333, 0.4883], ["Si", 0.6667, 1.0, 0.4883], ["Si", 0.8333, 0.3333, 0.4883], ["Si", 0.0, 0.6667, 0.4883], ["Si", 0.0, 0.1667, 0.4883], ["C", 0.1667, 0.6667, 0.4745], ["C", 0.3333, 0.0, 0.4745], ["C", 0.1667, 0.1667, 0.4745], ["C", 0.3333, 0.5, 0.4745], ["C", 0.5, 0.8333, 0.4745], ["C", 0.5, 0.3333, 0.4745], ["C", 0.6667, 0.6667, 0.4745], ["C", 0.8333, 0.0, 0.4745], ["C", 0.6667, 0.1667, 0.4745], ["C", 0.8333, 0.5, 0.4745], ["C", 0.0, 0.8333, 0.4745], ["C", 0.0, 0.3333, 0.4745], ["Si", 0.1667, 0.6667, 0.4333], ["Si", 0.3333, 0.0, 0.4333], ["Si", 0.1667, 0.1667, 0.4333], ["Si", 0.3333, 0.5, 0.4333], ["Si", 0.5, 0.8333, 0.4333], ["Si", 0.5, 0.3333, 0.4333], ["Si", 0.6667, 0.6667, 0.4333], ["Si", 0.8333, 0.0, 0.4333], ["Si", 0.6667, 0.1667, 0.4333], ["Si", 0.8333, 0.5, 0.4333], ["Si", 0.0, 0.8333, 0.4333], ["Si", 0.0, 0.3333, 0.4333], ["C", 1.0, 0.5, 0.4197], ["C", 0.1667, 0.8333, 0.4197], ["C", 0.0, 0.0, 0.4197], ["C", 0.1667, 0.3333, 0.4197], ["C", 0.3333, 0.6667, 0.4197], ["C", 0.3333, 0.1667, 0.4197], ["C", 0.5, 0.5, 0.4197], ["C", 0.6667, 0.8333, 0.4197], ["C", 0.5, 1.0, 0.4197], ["C", 0.6667, 0.3333, 0.4197], ["C", 0.8333, 0.6667, 0.4197], ["C", 0.8333, 0.1667, 0.4197], ["Si", 1.0, 0.5, 0.3783], ["Si", 0.1667, 0.8333, 0.3783], ["Si", 0.0, 0.0, 0.3783], ["Si", 0.1667, 0.3333, 0.3783], ["Si", 0.3333, 0.6667, 0.3783], ["Si", 0.3333, 0.1667, 0.3783], ["Si", 0.5, 0.5, 0.3783], ["Si", 0.6667, 0.8333, 0.3783], ["Si", 0.5, 1.0, 0.3783], ["Si", 0.6667, 0.3333, 0.3783], ["Si", 0.8333, 0.6667, 0.3783], ["Si", 0.8333, 0.1667, 0.3783], ["C", 0.1667, 0.6667, 0.3646], ["C", 0.3333, 0.0, 0.3646], ["C", 0.1667, 0.1667, 0.3646], ["C", 0.3333, 0.5, 0.3646], ["C", 0.5, 0.8333, 0.3646], ["C", 0.5, 0.3333, 0.3646], ["C", 0.6667, 0.6667, 0.3646], ["C", 0.8333, 0.0, 0.3646], ["C", 0.6667, 0.1667, 0.3646], ["C", 0.8333, 0.5, 0.3646], ["C", 0.0, 0.8333, 0.3646], ["C", 0.0, 0.3333, 0.3646], ["H", 0.1667, 0.6667, 0.3412], ["H", 0.3333, 0.0, 0.3412], ["H", 0.1667, 0.1667, 0.3412], ["H", 0.3333, 0.5, 0.3412], ["H", 0.5, 0.8333, 0.3412], ["H", 0.5, 0.3333, 0.3412], ["H", 0.6667, 0.6667, 0.3412], ["H", 0.8333, 0.0, 0.3412], ["H", 0.6667, 0.1667, 0.3412], ["H", 0.8333, 0.5, 0.3412], ["H", 0.0, 0.8333, 0.3412], ["H", 0.0, 0.3333, 0.3412], ["Si", 0.0013, 0.4998, 0.9988], ["Si", 0.1643, 0.8316, 0.0004], ["Si", 0.0022, 0.9983, 0.0013], ["Si", 0.1698, 0.3365, 0.0013], ["Si", 0.3351, 0.6686, 0.0001], ["Si", 0.331, 0.1674, 0.9992], ["Si", 0.5049, 0.5013, 0.9989], ["Si", 0.6697, 0.8364, 0.998], ["Si", 0.501, 0.9994, 0.0006], ["Si", 0.6688, 0.3319, 0.9996], ["Si", 0.836, 0.6673, 0.9994], ["Si", 0.8319, 0.1688, 0.0005], ["C", 0.1673, 0.667, 0.0137], ["C", 0.3325, 0.0005, 0.0127], ["C", 0.167, 0.1671, 0.0141], ["C", 0.3378, 0.5024, 0.0138], ["C", 0.5029, 0.8342, 0.0136], ["C", 0.5008, 0.3324, 0.0127], ["C", 0.6699, 0.6693, 0.0127], ["C", 0.8354, 0.002, 0.013], ["C", 0.6665, 0.1668, 0.0145], ["C", 0.8337, 0.4999, 0.013], ["C", 0.9999, 0.8322, 0.0146], ["C", 0.0005, 0.3336, 0.0136], ["Si", 0.1667, 0.6666, 0.0547], ["Si", 0.3331, 0.0002, 0.0546], ["Si", 0.1668, 0.1667, 0.0552], ["Si", 0.3346, 0.5008, 0.0548], ["Si", 0.5007, 0.8333, 0.0547], ["Si", 0.5001, 0.3332, 0.0544], ["Si", 0.6671, 0.6672, 0.0543], ["Si", 0.8333, 0.0001, 0.0547], ["Si", 0.6666, 0.1668, 0.0552], ["Si", 0.8333, 0.5001, 0.0545], ["Si", 0.9997, 0.8327, 0.0553], ["Si", 0.9999, 0.3335, 0.0549], ["C", 0.1667, 0.5, 0.0686], ["C", 0.3333, 0.8333, 0.0686], ["C", 0.1667, 1.0, 0.0686], ["C", 0.3333, 0.3333, 0.0686], ["C", 0.5, 0.6667, 0.0686], ["C", 0.5, 0.1667, 0.0686], ["C", 0.6667, 0.5, 0.0686], ["C", 0.8333, 0.8333, 0.0686], ["C", 0.6667, 1.0, 0.0686], ["C", 0.8333, 0.3333, 0.0686], ["C", 0.0, 0.6667, 0.0686], ["C", 0.0, 0.1667, 0.0686], ["Si", 0.1667, 0.5, 0.1099], ["Si", 0.3333, 0.8333, 0.1099], ["Si", 0.1667, 1.0, 0.1099], ["Si", 0.3333, 0.3333, 0.1099], ["Si", 0.5, 0.6667, 0.1099], ["Si", 0.5, 0.1667, 0.1099], ["Si", 0.6667, 0.5, 0.1099], ["Si", 0.8333, 0.8333, 0.1099], ["Si", 0.6667, 1.0, 0.1099], ["Si", 0.8333, 0.3333, 0.1099], ["Si", 0.0, 0.6667, 0.1099], ["Si", 0.0, 0.1667, 0.1099], ["C", 0.1667, 0.6667, 0.1237], ["C", 0.3333, 0.0, 0.1237], ["C", 0.1667, 0.1667, 0.1237], ["C", 0.3333, 0.5, 0.1237], ["C", 0.5, 0.8333, 0.1237], ["C", 0.5, 0.3333, 0.1237], ["C", 0.6667, 0.6667, 0.1237], ["C", 0.8333, 0.0, 0.1237], ["C", 0.6667, 0.1667, 0.1237], ["C", 0.8333, 0.5, 0.1237], ["C", 0.0, 0.8333, 0.1237], ["C", 0.0, 0.3333, 0.1237], ["Si", 0.1667, 0.6667, 0.1649], ["Si", 0.3333, 0.0, 0.1649], ["Si", 0.1667, 0.1667, 0.1649], ["Si", 0.3333, 0.5, 0.1649], ["Si", 0.5, 0.8333, 0.1649], ["Si", 0.5, 0.3333, 0.1649], ["Si", 0.6667, 0.6667, 0.1649], ["Si", 0.8333, 0.0, 0.1649], ["Si", 0.6667, 0.1667, 0.1649], ["Si", 0.8333, 0.5, 0.1649], ["Si", 0.0, 0.8333, 0.1649], ["Si", 0.0, 0.3333, 0.1649], ["C", 1.0, 0.5, 0.1785], ["C", 0.1667, 0.8333, 0.1785], ["C", 0.0, 0.0, 0.1785], ["C", 0.1667, 0.3333, 0.1785], ["C", 0.3333, 0.6667, 0.1785], ["C", 0.3333, 0.1667, 0.1785], ["C", 0.5, 0.5, 0.1785], ["C", 0.6667, 0.8333, 0.1785], ["C", 0.5, 1.0, 0.1785], ["C", 0.6667, 0.3333, 0.1785], ["C", 0.8333, 0.6667, 0.1785], ["C", 0.8333, 0.1667, 0.1785], ["Si", 1.0, 0.5, 0.2198], ["Si", 0.1667, 0.8333, 0.2198], ["Si", 0.0, 0.0, 0.2198], ["Si", 0.1667, 0.3333, 0.2198], ["Si", 0.3333, 0.6667, 0.2198], ["Si", 0.3333, 0.1667, 0.2198], ["Si", 0.5, 0.5, 0.2198], ["Si", 0.6667, 0.8333, 0.2198], ["Si", 0.5, 1.0, 0.2198], ["Si", 0.6667, 0.3333, 0.2198], ["Si", 0.8333, 0.6667, 0.2198], ["Si", 0.8333, 0.1667, 0.2198], ["C", 0.1667, 0.6667, 0.2336], ["C", 0.3333, 0.0, 0.2336], ["C", 0.1667, 0.1667, 0.2336], ["C", 0.3333, 0.5, 0.2336], ["C", 0.5, 0.8333, 0.2336], ["C", 0.5, 0.3333, 0.2336], ["C", 0.6667, 0.6667, 0.2336], ["C", 0.8333, 0.0, 0.2336], ["C", 0.6667, 0.1667, 0.2336], ["C", 0.8333, 0.5, 0.2336], ["C", 0.0, 0.8333, 0.2336], ["C", 0.0, 0.3333, 0.2336], ["H", 0.1667, 0.6667, 0.257], ["H", 0.3333, 0.0, 0.257], ["H", 0.1667, 0.1667, 0.257], ["H", 0.3333, 0.5, 0.257], ["H", 0.5, 0.8333, 0.257], ["H", 0.5, 0.3333, 0.257], ["H", 0.6667, 0.6667, 0.257], ["H", 0.8333, 0.0, 0.257], ["H", 0.6667, 0.1667, 0.257], ["H", 0.8333, 0.5, 0.257], ["H", 0.0, 0.8333, 0.257], ["H", 0.0, 0.3333, 0.257], ["O", 0.901, 0.8358, 0.6838], ["O", 0.8085, 0.5168, 0.8911], ["Dy", 0.2234, 0.9662, 0.7822], ["Dy", 0.4638, 0.3422, 0.666], ["O", 0.3169, 0.5971, 0.9072], ["Dy", 0.502, 0.6605, 0.9339], ["O", 0.1793, 0.3417, 0.9657], ["Ge", 0.3998, 0.5637, 0.8167], ["O", 0.113, 0.98, 0.8719], ["O", 0.0983, 0.8118, 0.7513], ["O", 0.0376, 0.4462, 0.7461], ["Dy", 0.0092, 0.436, 0.7952], ["O", 0.0725, 0.1682, 0.6872], ["O", 0.8432, 0.1773, 0.6357], ["O", 0.2175, 0.5329, 0.6935], ["O", 0.8118, 0.1646, 0.9643], ["O", 0.0037, 0.0095, 0.6338], ["O", 0.8374, 0.0108, 0.7331], ["O", 0.3698, 0.3632, 0.9155], ["Dy", 0.8152, 0.7223, 0.8759], ["O", 0.4913, 0.534, 0.6948], ["O", 0.3354, 0.898, 0.8762], ["O", 0.0905, 0.1934, 0.9175], ["O", 0.5321, 0.3279, 0.8071], ["O", 0.5408, 0.1872, 0.9191], ["Dy", 0.3867, 0.8245, 0.6677], ["O", 0.4936, 0.5421, 0.7874], ["Dy", 0.0364, 0.2344, 0.7305], ["Dy", 0.2101, 0.3865, 0.8845], ["Ge", 0.4894, 0.8851, 0.8098], ["O", 0.0064, 0.9861, 0.965], ["O", 0.0845, 0.0942, 0.7622], ["O", 0.8168, 0.6635, 0.6341], ["Dy", 0.6619, 0.2137, 0.7925], ["O", 0.8014, 0.4422, 0.775], ["O", 0.3349, 0.1573, 0.6976], ["O", 0.6927, 0.5782, 0.8377], ["Dy", 0.949, 0.8727, 0.7317], ["Dy", 0.8166, 0.3819, 0.7278], ["O", 0.9, 0.8609, 0.9163], ["O", 0.6132, 0.3126, 0.6989], ["O", 0.864, 0.2503, 0.6939], ["Ge", 0.5396, 0.402, 0.8425], ["O", 0.9312, 0.5865, 0.7071], ["Dy", 0.1608, 0.6247, 0.9323], ["Dy", 0.8667, 0.0354, 0.9325], ["O", 0.1924, 0.8159, 0.6882], ["O", 0.3249, 0.8457, 0.7951], ["Dy", 0.0677, 0.3732, 0.6621], ["Ge", 0.0809, 0.0679, 0.8423], ["Dy", 0.5419, 0.089, 0.8781], ["Ge", 0.2403, 0.2549, 0.9415], ["Ge", 0.9348, 0.5044, 0.8683], ["O", 0.3349, 0.6693, 0.6342], ["Dy", 0.3163, 0.2988, 0.7795], ["Dy", 0.8586, 0.0201, 0.6686], ["Dy", 0.8571, 0.9977, 0.7874], ["O", 0.6194, 0.9315, 0.7818], ["Ge", 0.3589, 0.5428, 0.7161], ["O", 0.1618, 0.8435, 0.6341], ["Dy", 0.6578, 0.6952, 0.6635], ["O", 0.6778, 0.8461, 0.9623], ["O", 0.5075, 0.0036, 0.9649], ["O", 0.8778, 0.4117, 0.8352], ["O", 0.049, 0.4705, 0.8896], ["O", 0.6918, 0.0673, 0.913], ["O", 0.3146, 0.1697, 0.963], ["O", 0.1907, 0.3356, 0.6326], ["O", 0.8498, 0.676, 0.9631], ["O", 0.0061, 0.4975, 0.964], ["O", 0.0284, 0.6974, 0.8558], ["Dy", 0.1664, 0.0165, 0.6663], ["O", 0.6726, 0.3189, 0.9635], ["O", 0.6261, 0.1621, 0.7451], ["O", 0.0784, 0.2206, 0.8523], ["O", 0.0848, 0.7736, 0.9132], ["O", 0.5039, 0.003, 0.6356], ["O", 0.2236, 0.4639, 0.8039], ["O", 0.6239, 0.8702, 0.6855], ["O", 0.4944, 0.0223, 0.6999], ["O", 0.5698, 0.0493, 0.8298], ["O", 0.9094, 0.929, 0.8299], ["Ge", 0.4729, 0.1563, 0.7208], ["O", 0.8742, 0.2139, 0.7872], ["Dy", 0.6039, 0.4176, 0.9213], ["Dy", 0.9823, 0.6721, 0.6634], ["O", 0.9985, 0.5051, 0.6356], ["O", 0.6892, 0.855, 0.6323], ["O", 0.5343, 0.2927, 0.87], ["O", 0.4757, 0.7391, 0.8308], ["O", 0.3993, 0.7134, 0.7309], ["Dy", 0.719, 0.5806, 0.7906], ["Dy", 0.6062, 0.9383, 0.7311], ["Dy", 0.153, 0.6732, 0.7267], ["O", 0.512, 0.5144, 0.6338], ["O", 0.6283, 0.6224, 0.9016], ["O", 0.5165, 0.5021, 0.9634], ["O", 0.8135, 0.7822, 0.7687], ["O", 0.6471, 0.3322, 0.6362], ["Dy", 0.6669, 0.1801, 0.6646], ["O", 0.1465, 0.8253, 0.9643], ["O", 0.3863, 0.1518, 0.756], ["O", 0.2816, 0.3897, 0.7389], ["Ge", 0.9957, 0.8244, 0.9439], ["Ge", 0.1568, 0.8448, 0.878], ["Ge", 0.6426, 0.1464, 0.9443], ["O", 0.2177, 0.112, 0.8154], ["O", 0.3377, 0.6731, 0.9647], ["O", 0.3312, 0.167, 0.6348], ["O", 0.3972, 0.4479, 0.8459]]}, "structure_after_r2scan": {"lattice_angstrom": [[9.228, 5.328, 0.0], [-9.228, 5.328, 0.0], [0.0, 0.0, 45.812]], "sites_fractional": [["Si", 0.9979, 0.5028, 0.5972], ["Si", 0.1644, 0.8334, 0.598], ["Si", 0.0008, 0.9996, 0.5985], ["Si", 0.1677, 0.3316, 0.5988], ["Si", 0.3309, 0.6637, 0.5992], ["Si", 0.3318, 0.1667, 0.5983], ["Si", 0.4992, 0.5021, 0.5978], ["Si", 0.6697, 0.8375, 0.5971], ["Si", 0.4984, 0.9979, 0.599], ["Si", 0.6631, 0.3328, 0.5994], ["Si", 0.8271, 0.6648, 0.5975], ["Si", 0.8354, 0.1685, 0.5984], ["C", 0.1664, 0.6676, 0.5846], ["C", 0.3333, 0.0003, 0.5852], ["C", 0.1663, 0.1655, 0.5845], ["C", 0.332, 0.4992, 0.5847], ["C", 0.4986, 0.8326, 0.5851], ["C", 0.4988, 0.3336, 0.585], ["C", 0.6644, 0.6681, 0.5837], ["C", 0.8365, 0.0039, 0.5843], ["C", 0.666, 0.1665, 0.5859], ["C", 0.8291, 0.4982, 0.5846], ["C", 0.9971, 0.8317, 0.5846], ["C", 0.0006, 0.3353, 0.5851], ["Si", 0.1668, 0.6669, 0.5434], ["Si", 0.3334, 1.0, 0.5435], ["Si", 0.1666, 0.1664, 0.5434], ["Si", 0.333, 0.4999, 0.5435], ["Si", 0.4993, 0.8329, 0.5436], ["Si", 0.4998, 0.3333, 0.5435], ["Si", 0.6661, 0.6668, 0.543], ["Si", 0.8344, 0.001, 0.5432], ["Si", 0.6665, 0.1666, 0.5438], ["Si", 0.8321, 0.4993, 0.5433], ["Si", 0.9993, 0.833, 0.5433], ["Si", 0.0002, 0.3335, 0.5435], ["C", 0.1667, 0.5, 0.5296], ["C", 0.3333, 0.8333, 0.5296], ["C", 0.1667, 1.0, 0.5296], ["C", 0.3333, 0.3333, 0.5296], ["C", 0.5, 0.6667, 0.5296], ["C", 0.5, 0.1667, 0.5296], ["C", 0.6667, 0.5, 0.5296], ["C", 0.8333, 0.8333, 0.5296], ["C", 0.6667, 1.0, 0.5296], ["C", 0.8333, 0.3333, 0.5296], ["C", 0.0, 0.6667, 0.5296], ["C", 0.0, 0.1667, 0.5296], ["Si", 0.1667, 0.5, 0.4883], ["Si", 0.3333, 0.8333, 0.4883], ["Si", 0.1667, 1.0, 0.4883], ["Si", 0.3333, 0.3333, 0.4883], ["Si", 0.5, 0.6667, 0.4883], ["Si", 0.5, 0.1667, 0.4883], ["Si", 0.6667, 0.5, 0.4883], ["Si", 0.8333, 0.8333, 0.4883], ["Si", 0.6667, 1.0, 0.4883], ["Si", 0.8333, 0.3333, 0.4883], ["Si", 0.0, 0.6667, 0.4883], ["Si", 0.0, 0.1667, 0.4883], ["C", 0.1667, 0.6667, 0.4745], ["C", 0.3333, 0.0, 0.4745], ["C", 0.1667, 0.1667, 0.4745], ["C", 0.3333, 0.5, 0.4745], ["C", 0.5, 0.8333, 0.4745], ["C", 0.5, 0.3333, 0.4745], ["C", 0.6667, 0.6667, 0.4745], ["C", 0.8333, 0.0, 0.4745], ["C", 0.6667, 0.1667, 0.4745], ["C", 0.8333, 0.5, 0.4745], ["C", 0.0, 0.8333, 0.4745], ["C", 0.0, 0.3333, 0.4745], ["Si", 0.1667, 0.6667, 0.4333], ["Si", 0.3333, 0.0, 0.4333], ["Si", 0.1667, 0.1667, 0.4333], ["Si", 0.3333, 0.5, 0.4333], ["Si", 0.5, 0.8333, 0.4333], ["Si", 0.5, 0.3333, 0.4333], ["Si", 0.6667, 0.6667, 0.4333], ["Si", 0.8333, 0.0, 0.4333], ["Si", 0.6667, 0.1667, 0.4333], ["Si", 0.8333, 0.5, 0.4333], ["Si", 0.0, 0.8333, 0.4333], ["Si", 0.0, 0.3333, 0.4333], ["C", 1.0, 0.5, 0.4197], ["C", 0.1667, 0.8333, 0.4197], ["C", 0.0, 0.0, 0.4197], ["C", 0.1667, 0.3333, 0.4197], ["C", 0.3333, 0.6667, 0.4197], ["C", 0.3333, 0.1667, 0.4197], ["C", 0.5, 0.5, 0.4197], ["C", 0.6667, 0.8333, 0.4197], ["C", 0.5, 1.0, 0.4197], ["C", 0.6667, 0.3333, 0.4197], ["C", 0.8333, 0.6667, 0.4197], ["C", 0.8333, 0.1667, 0.4197], ["Si", 1.0, 0.5, 0.3783], ["Si", 0.1667, 0.8333, 0.3783], ["Si", 0.0, 0.0, 0.3783], ["Si", 0.1667, 0.3333, 0.3783], ["Si", 0.3333, 0.6667, 0.3783], ["Si", 0.3333, 0.1667, 0.3783], ["Si", 0.5, 0.5, 0.3783], ["Si", 0.6667, 0.8333, 0.3783], ["Si", 0.5, 1.0, 0.3783], ["Si", 0.6667, 0.3333, 0.3783], ["Si", 0.8333, 0.6667, 0.3783], ["Si", 0.8333, 0.1667, 0.3783], ["C", 0.1667, 0.6667, 0.3646], ["C", 0.3333, 0.0, 0.3646], ["C", 0.1667, 0.1667, 0.3646], ["C", 0.3333, 0.5, 0.3646], ["C", 0.5, 0.8333, 0.3646], ["C", 0.5, 0.3333, 0.3646], ["C", 0.6667, 0.6667, 0.3646], ["C", 0.8333, 0.0, 0.3646], ["C", 0.6667, 0.1667, 0.3646], ["C", 0.8333, 0.5, 0.3646], ["C", 0.0, 0.8333, 0.3646], ["C", 0.0, 0.3333, 0.3646], ["H", 0.1667, 0.6667, 0.3412], ["H", 0.3333, 0.0, 0.3412], ["H", 0.1667, 0.1667, 0.3412], ["H", 0.3333, 0.5, 0.3412], ["H", 0.5, 0.8333, 0.3412], ["H", 0.5, 0.3333, 0.3412], ["H", 0.6667, 0.6667, 0.3412], ["H", 0.8333, 0.0, 0.3412], ["H", 0.6667, 0.1667, 0.3412], ["H", 0.8333, 0.5, 0.3412], ["H", 0.0, 0.8333, 0.3412], ["H", 0.0, 0.3333, 0.3412], ["Si", 0.0002, 0.4981, 0.9989], ["Si", 0.1639, 0.8307, 0.0003], ["Si", 0.0016, 0.9971, 0.0014], ["Si", 0.1689, 0.3348, 0.0011], ["Si", 0.3342, 0.6674, 0.9999], ["Si", 0.3306, 0.1661, 0.9994], ["Si", 0.5039, 0.5001, 0.999], ["Si", 0.6688, 0.8352, 0.9981], ["Si", 0.5, 0.9983, 0.0004], ["Si", 0.6678, 0.3305, 0.9998], ["Si", 0.8346, 0.6653, 0.9997], ["Si", 0.8312, 0.1678, 0.0005], ["C", 0.1667, 0.666, 0.0135], ["C", 0.332, 0.9993, 0.0126], ["C", 0.1664, 0.166, 0.0141], ["C", 0.3367, 0.5011, 0.0135], ["C", 0.5018, 0.8332, 0.0134], ["C", 0.5002, 0.3315, 0.0127], ["C", 0.6687, 0.668, 0.0127], ["C", 0.8349, 0.0011, 0.0128], ["C", 0.6657, 0.1655, 0.0145], ["C", 0.8329, 0.4985, 0.013], ["C", 0.9993, 0.831, 0.0145], ["C", 0.0001, 0.3324, 0.0135], ["Si", 0.1665, 0.6665, 0.0547], ["Si", 0.333, 0.9998, 0.0546], ["Si", 0.1667, 0.1665, 0.0551], ["Si", 0.3344, 0.5005, 0.0547], ["Si", 0.5005, 0.8331, 0.0546], ["Si", 0.5, 0.333, 0.0545], ["Si", 0.6669, 0.667, 0.0543], ["Si", 0.8333, 0.0, 0.0546], ["Si", 0.6665, 0.1665, 0.0552], ["Si", 0.8331, 0.4998, 0.0545], ["Si", 0.9996, 0.8324, 0.0553], ["Si", 0.9998, 0.3331, 0.0548], ["C", 0.1667, 0.5, 0.0686], ["C", 0.3333, 0.8333, 0.0686], ["C", 0.1667, 1.0, 0.0686], ["C", 0.3333, 0.3333, 0.0686], ["C", 0.5, 0.6667, 0.0686], ["C", 0.5, 0.1667, 0.0686], ["C", 0.6667, 0.5, 0.0686], ["C", 0.8333, 0.8333, 0.0686], ["C", 0.6667, 1.0, 0.0686], ["C", 0.8333, 0.3333, 0.0686], ["C", 0.0, 0.6667, 0.0686], ["C", 0.0, 0.1667, 0.0686], ["Si", 0.1667, 0.5, 0.1099], ["Si", 0.3333, 0.8333, 0.1099], ["Si", 0.1667, 1.0, 0.1099], ["Si", 0.3333, 0.3333, 0.1099], ["Si", 0.5, 0.6667, 0.1099], ["Si", 0.5, 0.1667, 0.1099], ["Si", 0.6667, 0.5, 0.1099], ["Si", 0.8333, 0.8333, 0.1099], ["Si", 0.6667, 1.0, 0.1099], ["Si", 0.8333, 0.3333, 0.1099], ["Si", 0.0, 0.6667, 0.1099], ["Si", 0.0, 0.1667, 0.1099], ["C", 0.1667, 0.6667, 0.1237], ["C", 0.3333, 0.0, 0.1237], ["C", 0.1667, 0.1667, 0.1237], ["C", 0.3333, 0.5, 0.1237], ["C", 0.5, 0.8333, 0.1237], ["C", 0.5, 0.3333, 0.1237], ["C", 0.6667, 0.6667, 0.1237], ["C", 0.8333, 0.0, 0.1237], ["C", 0.6667, 0.1667, 0.1237], ["C", 0.8333, 0.5, 0.1237], ["C", 0.0, 0.8333, 0.1237], ["C", 0.0, 0.3333, 0.1237], ["Si", 0.1667, 0.6667, 0.1649], ["Si", 0.3333, 0.0, 0.1649], ["Si", 0.1667, 0.1667, 0.1649], ["Si", 0.3333, 0.5, 0.1649], ["Si", 0.5, 0.8333, 0.1649], ["Si", 0.5, 0.3333, 0.1649], ["Si", 0.6667, 0.6667, 0.1649], ["Si", 0.8333, 0.0, 0.1649], ["Si", 0.6667, 0.1667, 0.1649], ["Si", 0.8333, 0.5, 0.1649], ["Si", 0.0, 0.8333, 0.1649], ["Si", 0.0, 0.3333, 0.1649], ["C", 1.0, 0.5, 0.1785], ["C", 0.1667, 0.8333, 0.1785], ["C", 0.0, 0.0, 0.1785], ["C", 0.1667, 0.3333, 0.1785], ["C", 0.3333, 0.6667, 0.1785], ["C", 0.3333, 0.1667, 0.1785], ["C", 0.5, 0.5, 0.1785], ["C", 0.6667, 0.8333, 0.1785], ["C", 0.5, 1.0, 0.1785], ["C", 0.6667, 0.3333, 0.1785], ["C", 0.8333, 0.6667, 0.1785], ["C", 0.8333, 0.1667, 0.1785], ["Si", 1.0, 0.5, 0.2198], ["Si", 0.1667, 0.8333, 0.2198], ["Si", 0.0, 0.0, 0.2198], ["Si", 0.1667, 0.3333, 0.2198], ["Si", 0.3333, 0.6667, 0.2198], ["Si", 0.3333, 0.1667, 0.2198], ["Si", 0.5, 0.5, 0.2198], ["Si", 0.6667, 0.8333, 0.2198], ["Si", 0.5, 1.0, 0.2198], ["Si", 0.6667, 0.3333, 0.2198], ["Si", 0.8333, 0.6667, 0.2198], ["Si", 0.8333, 0.1667, 0.2198], ["C", 0.1667, 0.6667, 0.2336], ["C", 0.3333, 0.0, 0.2336], ["C", 0.1667, 0.1667, 0.2336], ["C", 0.3333, 0.5, 0.2336], ["C", 0.5, 0.8333, 0.2336], ["C", 0.5, 0.3333, 0.2336], ["C", 0.6667, 0.6667, 0.2336], ["C", 0.8333, 0.0, 0.2336], ["C", 0.6667, 0.1667, 0.2336], ["C", 0.8333, 0.5, 0.2336], ["C", 0.0, 0.8333, 0.2336], ["C", 0.0, 0.3333, 0.2336], ["H", 0.1667, 0.6667, 0.257], ["H", 0.3333, 0.0, 0.257], ["H", 0.1667, 0.1667, 0.257], ["H", 0.3333, 0.5, 0.257], ["H", 0.5, 0.8333, 0.257], ["H", 0.5, 0.3333, 0.257], ["H", 0.6667, 0.6667, 0.257], ["H", 0.8333, 0.0, 0.257], ["H", 0.6667, 0.1667, 0.257], ["H", 0.8333, 0.5, 0.257], ["H", 0.0, 0.8333, 0.257], ["H", 0.0, 0.3333, 0.257], ["O", 0.8716, 0.7873, 0.6854], ["O", 0.8057, 0.5092, 0.8915], ["Dy", 0.208, 0.9504, 0.7784], ["Dy", 0.478, 0.3384, 0.6649], ["O", 0.3137, 0.5875, 0.9074], ["Dy", 0.5021, 0.6589, 0.934], ["O", 0.1769, 0.3369, 0.9653], ["Ge", 0.3919, 0.5529, 0.8164], ["O", 0.1032, 0.9644, 0.8721], ["O", 0.0809, 0.7914, 0.7466], ["O", 0.037, 0.4279, 0.7484], ["Dy", 0.0003, 0.4153, 0.797], ["O", 0.0526, 0.0777, 0.6955], ["O", 0.8415, 0.1744, 0.6353], ["O", 0.1946, 0.4504, 0.6974], ["O", 0.8108, 0.1631, 0.9642], ["O", 0.0067, 0.9999, 0.6345], ["O", 0.8351, 0.0151, 0.7373], ["O", 0.3686, 0.3548, 0.9155], ["Dy", 0.8184, 0.7153, 0.877], ["O", 0.4989, 0.5227, 0.6947], ["O", 0.3352, 0.8957, 0.8789], ["O", 0.0896, 0.1856, 0.9173], ["O", 0.5296, 0.3247, 0.8072], ["O", 0.5479, 0.1888, 0.9183], ["Dy", 0.3942, 0.8204, 0.6678], ["O", 0.4953, 0.5404, 0.7882], ["Dy", 0.0571, 0.2293, 0.7289], ["Dy", 0.2082, 0.3765, 0.8849], ["Ge", 0.4711, 0.8694, 0.8074], ["O", 0.0054, 0.9835, 0.965], ["O", 0.0889, 0.0903, 0.7633], ["O", 0.8111, 0.6559, 0.6331], ["Dy", 0.6463, 0.2042, 0.7919], ["O", 0.7957, 0.4319, 0.7735], ["O", 0.3483, 0.1585, 0.6964], ["O", 0.6953, 0.5758, 0.8376], ["Dy", 0.945, 0.8797, 0.7294], ["Dy", 0.8236, 0.3593, 0.7284], ["O", 0.8954, 0.8553, 0.9169], ["O", 0.6254, 0.3056, 0.6991], ["O", 0.8691, 0.2186, 0.6926], ["Ge", 0.5429, 0.4013, 0.8429], ["O", 0.9631, 0.5231, 0.6967], ["Dy", 0.1581, 0.6179, 0.9326], ["Dy", 0.8637, 0.0311, 0.9328], ["O", 0.1947, 0.8021, 0.6878], ["O", 0.3144, 0.8287, 0.7884], ["Dy", 0.0454, 0.384, 0.6614], ["Ge", 0.0794, 0.0535, 0.8417], ["Dy", 0.543, 0.0849, 0.8777], ["Ge", 0.2383, 0.2487, 0.9416], ["Ge", 0.9317, 0.4947, 0.8692], ["O", 0.3263, 0.6606, 0.6348], ["Dy", 0.3156, 0.2866, 0.783], ["Dy", 0.8625, 0.0151, 0.6673], ["Dy", 0.8491, 0.9883, 0.7874], ["O", 0.6068, 0.9058, 0.7814], ["Ge", 0.3606, 0.5178, 0.7159], ["O", 0.1603, 0.8367, 0.6338], ["Dy", 0.6563, 0.6886, 0.6629], ["O", 0.6763, 0.8438, 0.9623], ["O", 0.506, 0.0031, 0.9647], ["O", 0.8702, 0.4041, 0.836], ["O", 0.0426, 0.4551, 0.8901], ["O", 0.6891, 0.0602, 0.9128], ["O", 0.3156, 0.1671, 0.9631], ["O", 0.165, 0.3249, 0.6342], ["O", 0.8471, 0.6718, 0.9633], ["O", 0.0027, 0.4932, 0.964], ["O", 0.0335, 0.6863, 0.8563], ["Dy", 0.1787, 0.0095, 0.6662], ["O", 0.6697, 0.3158, 0.9637], ["O", 0.6282, 0.1495, 0.7447], ["O", 0.0836, 0.2107, 0.8509], ["O", 0.0734, 0.7606, 0.9132], ["O", 0.5004, 0.9973, 0.6356], ["O", 0.2176, 0.4394, 0.803], ["O", 0.6327, 0.872, 0.6853], ["O", 0.4941, 0.0139, 0.6999], ["O", 0.5442, 0.032, 0.8274], ["O", 0.9082, 0.917, 0.8289], ["Ge", 0.4785, 0.1513, 0.7207], ["O", 0.8516, 0.1979, 0.7908], ["Dy", 0.6027, 0.4149, 0.9231], ["Dy", 0.9798, 0.6703, 0.6626], ["O", 0.9918, 0.5102, 0.6332], ["O", 0.6877, 0.8522, 0.6324], ["O", 0.533, 0.2853, 0.8691], ["O", 0.4421, 0.7233, 0.8303], ["O", 0.3896, 0.6954, 0.7233], ["Dy", 0.7195, 0.5776, 0.7902], ["Dy", 0.6054, 0.9286, 0.7313], ["Dy", 0.1512, 0.6531, 0.7258], ["O", 0.5068, 0.5065, 0.6336], ["O", 0.6265, 0.6166, 0.9013], ["O", 0.5155, 0.5013, 0.9632], ["O", 0.8116, 0.7777, 0.7677], ["O", 0.6496, 0.3239, 0.636], ["Dy", 0.6659, 0.1673, 0.6645], ["O", 0.1449, 0.8225, 0.9641], ["O", 0.3899, 0.1397, 0.756], ["O", 0.3009, 0.3772, 0.7413], ["Ge", 0.9928, 0.8207, 0.9446], ["Ge", 0.1549, 0.8356, 0.8789], ["Ge", 0.6432, 0.1442, 0.9442], ["O", 0.2163, 0.0883, 0.8154], ["O", 0.3364, 0.6704, 0.9644], ["O", 0.3316, 0.167, 0.6347], ["O", 0.3967, 0.442, 0.8457]]}, "definitions": "The barrier for holes is the channel's valence edge less the insulator's, and that for electrons is the insulator's conduction edge less the channel's. By our own rule, the glass's valence edge passes over one filled level for every 20 anions, which in oxides usually puts it 0.2 to 0.7 eV under the highest, and with nitrogen can put it further. Its conduction edge passes over up to as many empty levels that are spread over fewer than ten atoms.", "run_times": ["r²SCAN and HSE06 on the channel's crystal in our DFT code (8 atoms): 8 s on 16 vCPUs (Intel Xeon).", "melt, quench and vibrations of the glass with PET-MAD, 6 runs (106 atoms): 1,355 to 1,672 s each on 4 vCPUs (Intel Xeon).", "r²SCAN relaxation of the glass in our DFT code, 6 runs (106 atoms): 428 to 1,085 s each on 16 vCPUs (Intel Xeon).", "levels of the glass in our DFT code, once with HSE06 and twice with dielectric-dependent PBE0, 6 runs (106 atoms): 385 to 547 s each on 16 vCPUs (Intel Xeon).", "melt and quench of the insulator on the channel with PET-MAD, 10 runs (278 atoms): 793 to 1,710 s each on 16 vCPUs (AMD EPYC, Intel Xeon).", "r²SCAN relaxation of the stack in our DFT code, 10 runs (374 atoms): 296 to 803 s each on 16 vCPUs (Intel Xeon)."]}